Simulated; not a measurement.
{"formula": "K2IF", "space_group": "P4/nmm", "property": "refractive index and optical absorption", "method": {"name": "r²SCAN+rVV10 by independent particles, moved to HSE06's gap, without excitons, local fields, phonons or spin–orbit coupling", "program": "dft", "known_error": "In our tests on 54 crystals with direct gaps over 1.2 eV, it missed the refractive index measured below the gap by 3% on average, while Abbe numbers were about a quarter too high, and absorption near the edge was often only half the measured."}, "notes": ["The onsets rest on HSE06's gap, which is too narrow in such halides, and leave out excitons, which lower a real edge and so take back part of that error. In our tests on five, that gap lay from 1.5 eV under the measured edge of absorption to 0.3 above it.", "The remaining notes are on the crystal's structure and ground state.", "The gap of a halide in r²SCAN+rVV10 is typically 25 to 35% too narrow, by our tests.", "With spin–orbit coupling a gap in r²SCAN+rVV10 is usually too narrow, so it needn't be nearer the real one than the gap without."], "caution": "Some of these results are doubtful; see the notes after them.", "values": {"refractive_index_at_long_wavelengths": 1.64, "electronic_permittivity": 2.7, "refractive_index_at_589_nm": 1.67, "refractive_index_at_589_nm_by_polarisation": {"across c": 1.68, "along c": 1.66}, "birefringence_at_long_wavelengths": 0.014, "birefringence_at_589_nm": 0.017, "abbe_number": 33, "onset_of_direct_absorption_at_1_per_μm_eV": 5.46, "onset_above_band_gap_eV": 0.03, "onset_of_direct_absorption_at_10_per_μm_eV": 5.92, "direct_absorption_at_589_nm_per_μm": 0, "efficiency_of_an_ideal_solar_cell_0.5_μm_thick_by_direct_absorption_percent": 0.0}, "structure": {"origin_choice": 2, "cell": {"a": 4.954, "c": 9.805}, "sites": [["K", "2a", 0.75, 0.25, 0], ["K", "2c", 0.25, 0.25, 0.3346], ["I", "2c", 0.25, 0.25, 0.6948], ["F", "2c", 0.25, 0.25, 0.0814]], "relaxed_in": "r²SCAN+rVV10", "starting_structure": "a calculated one from the Alexandria database"}, "ground_state": {"method": "r²SCAN+rVV10", "program": "dft", "energy_above_hull_meV_per_atom": 3, "magnetic_order": "none"}, "notes_on_the_results": {"notes": ["Every transition is moved up by 0.51 eV, which makes the least direct gap 5.44 eV, as in HSE06. That is also its band gap, to within 0.02 eV.", "The transition across r²SCAN+rVV10's least direct gap, at Γ, is allowed: its Kane energy 2|p|²/m is 5.45 eV, as a mean over polarisations (8.2 across c and 0.00 along c). That is summed over the 2 transitions within about 0.03 eV of the lowest. Another strong transition lies only 0.04 eV higher, and isn't counted.", "The polarisations' onsets lie close together: their spread, from where one reaches 1 per μm to where all do, is 0.04 eV.", "Up to 12 eV, the mean ε₂, smoothed by 0.1 eV, has peaks of 6.6 at 7.1 eV, 4.5 at 8.2 eV, 3.9 at 8.9 eV and 4.1 at 9.8 eV.", "Spin–orbit coupling, which is left out, narrows the least direct gap by 0.33 eV, and may move the onsets by as much."]}, "run_times": {"this_property": ["HSE06 single point (8 atoms, 32 k-points): 11 s on 16 vCPUs (Intel Xeon).", "r²SCAN+rVV10 single point with independent-particle optics (8 atoms, 64 k-points, 85 bands, k·p interpolation between the k-points): 34 s on 4 vCPUs (Intel Xeon).", "r²SCAN+rVV10 single point with independent-particle optics (8 atoms, 64 k-points, 1 k-point for the optics, 24 empty bands): 22 s on 4 vCPUs (Intel Xeon).", "Together these used 6.7 vCPU-minutes."]}}